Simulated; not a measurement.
{"formula": "ZnSe", "space_group": "P6_3mc", "property": "Pockels effect", "method": {"name": "r²SCAN perturbation theory for χ⁽²⁾, the Raman tensors, the Born charges and the vibrations at Γ, in a clamped cell at 0 K and at low optical frequency", "program": "The DFT code, with our own scripts for combining those by Veithen, Gonze and Ghosez's formula", "known_error": "In our tests on ten bulk crystals with gaps over 1.5 eV in r²SCAN, a main entry was typically 16% from the measured one and 0.6 to 1.3 times it, but three or four times off against films of AlN and GaN, and other entries were rougher."}, "notes": ["r is in Voigt's notation, with x along a and z along c. Symmetry gives the entries that aren't listed, and all change sign in the inverted crystal.", "Each largest value is over all polarisations of the light and directions of the field. The field's sense, which isn't given, is the one that makes r positive, and its parts' signs follow that.", "A field E changes the refractive index n by −n³rE/2.", "The remaining notes are on the crystal's structure and ground state.", "A crystal with this formula and space group has been made, but this one began from another, predicted structure, and needn't have the same arrangement of atoms.", "The gap in r²SCAN is typically 20 to 30% too narrow, by our tests."], "values": {"largest_r_pm_per_V": 2.79, "largest_n3r_pm_per_V": 45.1, "largest_n3r_over_the_permittivity_along_the_field_pm_per_V": 4.74, "of_the_largest_r": {"light_polarised": "along c", "field": "along c", "electrons_part_pm_per_V": 2.53, "ions_part_pm_per_V": 0.26, "clamped_permittivity_along_the_field": 9.5, "vibrations_that_give_most": [{"frequency_cm-1": 204, "part_pm_per_V": 0.26, "kinetic_energy": "55% on Zn and 45% on Se"}]}, "r_pm_per_V": {"r33": -2.79, "r13": 1.35, "r51": 1.34}, "electrons_parts_pm_per_V": {"r33": -2.53, "r13": 1.2, "r51": 1.19}, "ions_parts_pm_per_V": {"r33": -0.26, "r13": 0.16, "r51": 0.15}, "refractive_indices_for_light_polarised": {"across c": 2.523, "along c": 2.527}}, "measured": ["Measured on ZnSe (F-43m): refractive index 2.4 (infrared).", "Measured on ZnSe (F-43m): refractive index 2.41 (infrared).", "Measured on ZnSe (zincblende, F-43m): refractive index 2.43 (at 1400 nm, 300 K).", "Measured on ZnSe (F-43m): refractive index 2.61 (at 600 nm, CVD material).", "Measured on ZnSe (F-43m): refractive index 2.61 (at 600 nm)."], "structure": {"cell": {"a": 4.005, "c": 19.65}, "sites": [["Zn", "2a", 0, 0, 0], ["Zn", "2b", "1/3", "2/3", 0.1669], ["Zn", "2b", "1/3", "2/3", 0.8333], ["Se", "2a", 0, 0, 0.1251], ["Se", "2b", "1/3", "2/3", 0.2917], ["Se", "2b", "1/3", "2/3", 0.9581]], "relaxed_in": "r²SCAN", "starting_structure": "a calculated one from the Alexandria database"}, "ground_state": {"method": "r²SCAN", "program": "dft", "energy_above_hull_meV_per_atom": 0, "magnetic_order": "none"}, "notes_on_the_results": {"notes": ["The electrons' response keeps r²SCAN's own gap, which is about 1.9 eV on its k-mesh, though a mesh can miss the band edges. The cell is clamped, as above its acoustic resonances, so the part that a piezoelectric strain adds is left out.", "The product n³r is largest for about the same light and field as r.", "The ratio of n³r to the clamped permittivity along the field is largest for about the same light and field as r."]}, "run_times": {"this_property": ["r²SCAN DFPT Raman tensors and χ⁽²⁾ with their ground state (12 atoms, 72 k-points, 432-point k-mesh for the density and further k-points of its own for the field's response): 5.1 min on 16 vCPUs (AMD EPYC).", "r²SCAN DFPT Γ-point phonons, permittivity and Born charges with their ground state (12 atoms, 98 k-points, 200-point k-mesh for the density and further k-points of its own for the field's response): 82 s on 16 vCPUs (AMD EPYC).", "Together these used 1.7 vCPU-hours."]}}